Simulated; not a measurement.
{"formula": "BaCa2YPt", "space_group": "P4/mmm", "property": "Bader charges", "method": {"name": "r²SCAN, with Bader's analysis of the density", "program": "our DFT code", "known_error": "In our tests on over 100 crystals, our DFT code's and VASP's mean charges of an element differed by 0.01 e in the median, and by about 0.3 e at most, in perchlorates, where our DFT code's match a calculation with all the electrons."}, "notes": ["A Bader charge is not an oxidation state: in a salt it's usually smaller, and in an alloy it also counts how the atoms share the space.", "Our own script averages the atoms' charges, and gives any maximum of the density on a bond between two like atoms of a non-metal or metalloid to those atoms.", "The values leave out spin–orbit coupling."], "caution": "Some of these results are doubtful; see the notes after them.", "structure": {"cell": {"a": 5.826, "c": 5.47}, "sites": [["Ba", "1a", 0, 0, 0], ["Ca", "2e", 0, 0.5, 0.5], ["Y", "1c", 0.5, 0.5, 0], ["Pt", "1d", 0.5, 0.5, 0.5]], "relaxed_in": "r²SCAN", "starting_structure": "a calculated one from the Alexandria database"}, "values": {"mean_charges_e": null}, "ground_state": {"method": "r²SCAN", "program": "our DFT code", "energy_above_hull_meV_per_atom": 78, "magnetic_order": "ferromagnetic"}, "notes_on_the_results": {"notes": ["A run for this analysis departs from the ground state's: a moment differs by 0.23 μB. So one of the two isn't converged, or they are in different states. For that reason its figures, which follow, don't count as the crystal's values.", "Bader charges, in e, as each element's mean: Ba +0.55, Ca +1.20, Y +0.35 and Pt −3.29.", "The atoms' regions have mean volumes, in Å³, of: Ba 44.5, Ca 19.6, Y 42.3 and Pt 59.6.", "The remaining notes are on the crystal's structure and ground state.", "DFT often gives a metal weak moments that the real one lacks, so this one's may not be real."]}, "run_times": {"this_property": ["Our DFT code, r²SCAN single point with Bader charges, 2 runs (5 atoms, 490 k-points, spin-polarised): 78 to 85 s each on 4 vCPUs (Intel Xeon)."]}}